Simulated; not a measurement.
{"step": "Al(Me-amd)(C2H5)2* → Al(C2H5)2* + Me-amd*", "abbreviations": {"Me-amd": "N,N'-dimethylacetamidinate, C4H9N2"}, "face": "θ-CuAl₂(001)", "about": "Part of a network of reactions for the thermal atomic layer deposition of CuAl2 on itself. The slab was cut from the crystal at rev-vdW-DF2's lattice (a = 6.044, c = 4.870 Å), and is 7.1 Å thick, with its lowest 55% of atoms held and Al outermost. In rev-vdW-DF2 it had the lowest surface energy of 29 endings of 9 low-index faces that aren't polar, each in its smallest cell, at chemical potentials midway between those of the film's equilibria with its two neighbouring solids. In rev-vdW-DF2's tests of this slab with Cl, CO and an adatom, a finer k-mesh than the energies' moved an energy of adsorption by up to 0.07 eV (5.8%), a wider cell (where the site was the same) by 0.02 eV (1.8%), and more held layers by 0.10 eV (8.0%), where the percentages are of those energies' mean size. The film is taken to be this form of the crystal, though it may grow in another, or be amorphous.", "method": "Plane-wave PAW DFT in our DFT code. rev-vdW-DF2 made the structures and vibrations, from starts that learned potentials proposed, and r²SCAN+rVV10, optB88-vdW and RPBE are single points on those structures. optB88-vdW is close kin to rev-vdW-DF2, so their agreement shows little, and RPBE has no dispersion, so it binds large fragments too weakly. A star marks what is adsorbed. Each fragment is alone in its cell on a clean face, where a film that grows is crowded and rough. Energies are electronic, with no zero-point energy unless they say so. The slab is Al80Cu30, with its lowest 60 atoms held, in a cell of 1.83 nm² by 27.5 Å, with a dipole correction. Its k-mesh is 2×2 shifted for structures and 3×3 for energies, which are extrapolated from a Gaussian smearing of 0.2 eV. Each energy had a search for lower electronic states. rev-vdW-DF2's also tested for a magnet, and the other methods have spin only where it found one. Wavenumbers are with the slab held still, so by the reduced mass the stretch of a bond to one of its atoms is too low, by up to about half where that atom is much the lighter. Reactants and products are each at their lowest found, and apart, from runs that aren't among those timed here. Free molecules and solids were relaxed in rev-vdW-DF2 too, in cells and meshes of their own, and each method has one cutoff for them and the slab. Atoms count as bonded within 1.22 times the sum of their covalent radii plus 0.1 Å, and hollows of different stacking aren't told apart.", "search": "The learned potential PET-MAD began 32 scans, and refined the lowest. Another learned potential climbed from 32 copies of the lowest tops. DFT tried 2 of the lowest paths, and a lower one may exist. Moves between sites and conformers are taken to be faster than the step. One calculator jumped between all these structures, which is the likely cause of any warning on its trajectory's energy.", "known_errors": ["Against 15 barriers of small molecules on Ru, Rh, Ir and NiAl, derived from measurements (three are those of functionals that match molecular beams, one of them RPBE), the mean absolute error was 0.41 eV (46% of the mean size) in rev-vdW-DF2, 0.50 (55%) in r²SCAN+rVV10, 0.35 (39%) in optB88-vdW and 0.16 (18%) in RPBE. On average rev-vdW-DF2 put the 7 from the gas 0.56 eV (77%) too low, the 5 splittings on the surface 0.29 eV (31%) too low and the 3 recombinations 0.28 eV (22%) too high. In rev-vdW-DF2, 29 differences between them of over 0.2 eV (0.87 on average) were 58% off, and 86% had the right sign. So rev-vdW-DF2 missed our pass mark (0.2 eV and 25%, with differences under 50% off and 85% right in sign). RPBE met it. Trends between faces are barely tested. No measured case had a halogen, a precursor or a large ligand, or was on Mo or a silicide.", "In all 26 whole reactions that were checked against tabulated enthalpies (of metal halides, carbonyls and RuO₄), all four methods put the way from the gaseous precursor to the film too far uphill, by a mean 1.6 to 1.9 eV a molecule (47% to 57% of the mean size). Their spread doesn't show this error, and how it's shared among the steps is unknown.", "A random 162 steps were searched again on PET-MAD alone, about three times as hard and from another seed. In rev-vdW-DF2 its top was over 0.1 eV lower (about 14% of a typical barrier) in 24, and that much higher in 11. Only 10 of the lower ones were converged saddles that lead to the products, and those were at most 0.5 eV lower.", "As a test of the program alone, VASP made r²SCAN+rVV10 single points on the same structures for 1099 steps of smaller fragments without spin. Its barriers differed from our DFT code's by a mean 0.004 eV (0.6% of their mean size), and by at most 0.03."], "outcome": "The top is a saddle that was converged on DFT's forces, with a negative curvature along its mode. DFT relaxations from its two sides gave the structures before and after it. Those could stop at 0.05 eV/Å, so either may be a shelf and no true minimum. It's the highest point of a path of several stages, not all of which DFT followed.", "top_above_the_reactants_eV": {"r²SCAN+rVV10": 1.6, "optB88-vdW": 1.46, "RPBE": 1.29}, "top_above_the_free_molecule_eV": {"r²SCAN+rVV10": -0.4, "optB88-vdW": -0.49, "RPBE": 1.37, "signs": "differ, but only by RPBE's"}, "reaction_energy_eV": {"rev-vdW-DF2": 0.21, "r²SCAN+rVV10": 0.23, "optB88-vdW": 0.35, "RPBE": -0.27, "range": "0.62 eV, 234% of their mean size (0.14 eV without RPBE)", "signs": "differ, but only by RPBE's"}, "rates": {"about": "By transition-state theory, at kT/h over the highest in free energy of the top and the two sides, with no tunnelling, diffusion or count of equivalent paths. Where two fragments meet, a constant is per site, and is to be multiplied by both coverages. The adsorbate's atoms vibrate harmonically on a rigid slab, with imaginary modes and those under 50 cm⁻¹ raised to that, which understates the entropy of what is loosely bound.", "°C": [200, 300, 400], "forward": {"rev-vdW-DF2_zero_point_change_to_the_top_eV": -0.08, "rev-vdW-DF2_prefactor_over_the_top_at_300_°C_per_s": "3.3e+13", "log10_rate_constant_per_s": {"rev-vdW-DF2": [-1.0, 1.6, 3.5], "r²SCAN+rVV10": [-2.8, 0.1, 2.2], "optB88-vdW": [-1.3, 1.4, 3.3], "RPBE": [0.6, 2.9, 4.5], "range": [3.4, 2.8, 2.3], "range_without_RPBE": [1.8, 1.5, 1.3]}}, "backward": {"rev-vdW-DF2_zero_point_change_to_the_top_eV": -0.08, "rev-vdW-DF2_prefactor_over_the_top_at_300_°C_per_s": "1.1e+12", "log10_rate_constant_per_s": {"rev-vdW-DF2": [-0.2, 2.0, 3.5], "r²SCAN+rVV10": [-1.7, 0.7, 2.4], "optB88-vdW": [1.0, 3.0, 4.3], "RPBE": [-3.7, -0.9, 1.0], "range": [4.7, 3.9, 3.3], "range_without_RPBE": [2.7, 2.3, 1.9]}}, "from_the_gas": {"about": "Of an ideal gas that is trapped at every collision, and then either leaves or takes this step, on 15 sites a nm².", "collisions_per_site_and_s_at_10_Pa": [6200.0, 5600.0, 5200.0], "log10_chance_per_collision": {"rev-vdW-DF2": [-4.0, -4.7, -5.1], "r²SCAN+rVV10": [-3.6, -4.4, -4.8], "optB88-vdW": [-2.6, -3.5, -4.1], "RPBE": [-22.4, -19.9, -18.0], "range": [19.8, 16.4, 13.9], "range_without_RPBE": [1.4, 1.2, 1.0]}}}, "in_rev-vdW-DF2": {"apart": {"Al(Me-amd)(C2H5)2*": "N to 1 Al (×2); C to 1 Al", "Al(C2H5)2*": "Al to 4 Al and 1 Cu; C to 1 Al", "Me-amd*": "N to 1 Al (×2)"}, "along_the_path": {"before": {"eV_against_the_top_on_the_structures_mesh": -0.62, "parting_Al1–N26_Å": 2.0, "bonded": "Al to 2 Al; N to 1 Al (×2); C to 1 Al"}, "top": {"eV_against_the_top_on_the_structures_mesh": 0.0, "parting_Al1–N26_Å": 3.33, "bonded": "Al to 2 Al; N to 1 Al (×2); C to 1 Al"}, "after": {"eV_against_the_top_on_the_structures_mesh": -1.07, "parting_Al1–N26_Å": 4.96, "bonded": "Al to 3 Al; N to 2 Al (×2); C to 2 Al"}}, "at_the_top": {"bonds_to_the_slab_Å": {"Al1–Al(s)": [2.72, 2.85], "N20–Al(s)": [1.83], "C21–Al(s)": [2.12], "N26–Al(s)": [1.86]}, "own_bonds_Å": {"Al1–C2": 2.01, "C2–C5": 1.54, "Al1–C9": 1.99, "C9–C12": 1.53, "C16–N20": 1.46, "N20–C21": 1.45, "C21–C22": 1.53, "C21–N26": 1.5, "N26–C27": 1.45}, "bader_charge_e": -2.1, "bader_charges_e": {"Al1": 1.42, "C2": -0.66, "C5": 0.02, "C9": -0.65, "C12": 0.04, "C16": 0.33, "N20": -1.37, "C21": 0.07, "C22": 0.01, "N26": -1.35, "C27": 0.32}, "work_function_eV": {"clean": 4.06, "with_it": 3.85}, "largest_move_of_a_slab_atom_Å": 0.44, "wavenumbers_cm-1": "25i 37 55 65 76 88 93 113 119 129 130 142 153 177 190 204 208 222 236 249 277 286 311 319 343 366 464 507 544 558 568 617 655 725 867 883 892 927 934 966 1002 1012 1021 1040 1048 1071 1094 1101 1152 1154 1155 1183 1206 1211 1340 1357 1357 1381 1382 1383 1388 1403 1419 1426 1432 1438 1441 1447 1449 1449 1458 2708 2881 2886 2890 2907 2909 2911 2921 2923 2926 2928 2962 2963 2967 2978 2981 2984 3003 3010", "structure_Å": "Al1 0.00 0.00 2.37; C2 1.84 -0.34 3.10; H3 2.52 -0.92 2.46; H4 1.65 -0.97 3.99; C5 2.52 0.98 3.53; H6 3.46 0.79 4.06; H7 2.76 1.61 2.65; H8 1.88 1.58 4.19; C9 -1.22 0.54 3.85; H10 -1.32 -0.38 4.47; H11 -0.58 1.22 4.45; C12 -2.58 1.17 3.59; H13 -3.11 1.41 4.53; H14 -3.24 0.51 3.01; H15 -2.49 2.11 3.02; C16 -3.39 -2.62 3.08; H17 -2.54 -2.02 3.44; H18 -3.74 -3.26 3.91; H19 -4.21 -1.92 2.85; N20 -3.06 -3.38 1.88; C21 -1.82 -4.15 1.96; C22 -1.76 -5.02 3.22; H23 -2.68 -5.62 3.27; H24 -1.71 -4.41 4.14; H25 -0.90 -5.70 3.22; N26 -0.66 -3.21 1.82; C27 0.56 -3.60 2.50; H28 0.45 -3.61 3.60; H29 0.90 -4.63 2.22; H30 1.37 -2.91 2.25; Al(s) -1.19 0.63 0.00; Al(s) 1.44 -0.25 -0.09; Al(s) -3.89 -3.05 0.29; Al(s) -1.79 -5.40 0.24; Al(s) -0.67 -2.26 0.22"}}, "notes": ["Whatever has over nine atoms other than H is in a wider cell than the rest. Each energy is taken against its own cell's clean slab.", "No barrier was sought between the gas and its adsorbed state."], "run_times": ["a search for a fragment's poses with the learned potential PET-MAD (140 atoms): 1,531 s on 16 vCPUs (AMD EPYC).", "a search for a step's saddles with the learned potential PET-MAD (140 atoms): 3,018 s on 16 vCPUs (AMD EPYC).", "rev-vdW-DF2 search for a saddle and its ends in our DFT code, with the learned potential PET-MAD choosing the steps, 2 runs (140 atoms): 868 to 8,800 s each on 16 vCPUs (AMD EPYC).", "rev-vdW-DF2 relaxation of a slab in our DFT code (110 atoms): 31 s on 16 vCPUs (AMD EPYC).", "rev-vdW-DF2 single point on a slab in our DFT code, with a search for lower electronic states, 3 runs (110 to 140 atoms): 26 to 407 s each on 16 vCPUs (AMD EPYC, Intel Xeon).", "r²SCAN+rVV10 single point on a slab in our DFT code, with a search for lower electronic states, 2 runs (110 to 140 atoms): 165 to 213 s each on 16 vCPUs (AMD EPYC).", "optB88-vdW single point on a slab in our DFT code, with a search for lower electronic states, 2 runs (110 to 140 atoms): 61 to 90 s each on 16 vCPUs (AMD EPYC).", "RPBE single point on a slab in our DFT code, with a search for lower electronic states, 2 runs (110 to 140 atoms): 47 to 216 s each on 16 vCPUs (AMD EPYC, Intel Xeon).", "searches for saddles and their ends with a learned potential, and not DFT (140 atoms): 28 s on one shared H100.", "rev-vdW-DF2 force constants of an adsorbate by finite differences in our DFT code, 5 runs (140 atoms): 892 to 2,082 s each on 16 vCPUs (AMD EPYC, Intel Xeon)."]}